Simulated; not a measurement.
{"property": "binding energies and charge levels of a defect pair", "host": "germanium", "formula": "Ge", "space_group": "Fd-3m", "defect": "In on a site of Ge next to Sn on a site of Ge", "symbol": "In_Ge–Sn_Ge", "method": "The defects' values and the gaps are calculated by DFT, and not measured. The main ones are the hybrid HSE06's, with r²SCAN's beside them where those were obtained. The program is the DFT code, a plane-wave PAW code, at 420 eV, with one mean-value k-point in each supercell. In every functional the cell is held at r²SCAN's lattice, and the host's sites and the distances between them are r²SCAN's. At each charge r²SCAN relaxed many starts in the small cell (sites, bonds made or broken, spins and random moves), and the best of those in the main cell. HSE06 then relaxed the best few at the charges that might be stable, with further starts where a carrier might settle on one atom. In the main cell the lowest states' energies add r²SCAN's change from that k-point to a 2×2×2 mesh. Charged cells have Kumagai and Oba's correction (Phys. Rev. B 89, 195205), by our own code, with the static permittivity. Band edges are the perfect crystal's in the same functional, a hybrid's from a coarse mesh plus r²SCAN's change to a fine one, and they aren't shifted to the measured gap. As a check of the size, r²SCAN's lowest structures were relaxed again in the large cell. There is no spin–orbit coupling, dispersion term or vibrational energy. Each run's spin is collinear and fixed. Open shells with no net spin were tried only on dangling bonds in a covalent crystal, or where some moments had turned over by themselves. Holes on separate anions were mostly tried only with parallel spins, so their net spin is undecided.", "known_error": "Against 60 measured levels of pairs, most of them in Si and none a deep one in an oxide, this method's HSE06 missed by 0.09 eV on average and by at most 0.42, so close levels or spins may be in the wrong order, and 14 of the 60 came out metastable or at or beyond a band's edge. Against 18 measured binding energies HSE06 missed by 0.21 eV on average and by at most 0.74, nearly always binding too strongly. Other functionals' values weren't checked against measurements. Levels in wide-gap oxides and nitrides are probably less sure, since they move with the share of exact exchange. The large cell moved about 95% of r²SCAN's levels and bindings by 0.09 eV or less, though it tends to move a layered host's further. Searching 61 defects again, with three times the random moves, found a lower state in HSE06 for 5 of them, by 0.2 to 0.5 eV, and at 7 of 183 stable charges.", "definitions": "The two parts are nearest neighbours of their kinds of site, and an interstitial lies beside its partner or on an atom beside it. A binding energy is the separate parts' energy less the pair's, so it's positive where they attract. At a fixed charge the parts share it in the cheapest way that their counted states allow, which may leave a hole (h⁺) or an electron (e⁻) to the crystal. At a given Fermi level each has its own stable charge, and electrons come and go at that level. A neutral defect is the lowest of its neutral state and its charged ones with their carriers given to the crystal, at the band's edge or self-trapped. Each charge has the lowest sites, shape and spin that were found for it, so a level may join states on unlike sites. Levels are thermodynamic. Stable charges, structures and unlabelled values are HSE06's. A level at or just beyond an edge is of a localised state, and may lie inside the real gap, above all where HSE06's is too narrow. Another functional's values are for the same charges, from its own valence band, and may lie outside its own gap. They're left out where no such state was obtained in it, or its lowest isn't counted. A state isn't counted if a carrier has over 30% of its weight spread on the far half of the atoms, so shallow, hydrogen-like levels are missing, and such a donor or acceptor shows as charged across the gap. Nor is one in which the host breaks down at an extreme charge, by joining its anions with more holes than the parts bring or by further atoms leaving their sites, though most that have a milder charge's shape do count, as do most pairs with v_O at +2. Such states weren't searched in full. A state's energy is its cell's less the perfect cell's, with its electrons exchanged at the valence band's top and no reservoir for its atoms. Its nearest atoms are in Å from its middle. An atom's moment is the spin in its share of the cell, which can be a neighbour's dangling bond's. A small v is a vacancy.", "notes_with_values_in_HSE06_unless_they_name_another_method": [], "band_gap_eV": {"HSE06": 0.75, "r2SCAN": 0.35}, "binding_energies": {"at_fixed_charge": [{"reaction": "In_Ge(-1) + Sn_Ge(0) → In_Ge–Sn_Ge(-1)", "binding_eV": {"HSE06": -0.16, "r2SCAN": -0.17, "r2SCAN_in_the_large_cell": -0.17}}], "by_fermi_level_in_HSE06": [{"fermi_level": "the valence band's top", "reaction": "In_Ge(-1) + Sn_Ge(0) → In_Ge–Sn_Ge(-1)", "binding_eV": {"HSE06": -0.16}}, {"fermi_level": "mid-gap", "reaction": "In_Ge(-1) + Sn_Ge(0) → In_Ge–Sn_Ge(-1)", "binding_eV": {"HSE06": -0.16}}, {"fermi_level": "the conduction band's bottom", "reaction": "In_Ge(-1) + Sn_Ge(0) → In_Ge–Sn_Ge(-1)", "binding_eV": {"HSE06": -0.16}}], "between_neutral_defects_in_HSE06": {"binding_eV": {"HSE06": -0.16}, "with_their_carriers_in_the_crystal": ["In_Ge–Sn_Ge(-1)", "In_Ge(-1)"]}, "further_apart_in_r2SCAN": {"charge": -1, "about": "Some pairings beyond nearest neighbours, on the nearest pair's kinds of site, each relaxed once at its spin, with no search. A negative energy means that it's bound more strongly.", "pairings": [{"sites_apart_Å": 4.01, "energy_above_the_nearest_pair_eV": {"r2SCAN": -0.16}}, {"sites_apart_Å": 4.71, "energy_above_the_nearest_pair_eV": {"r2SCAN": -0.2}}, {"sites_apart_Å": 5.68, "energy_above_the_nearest_pair_eV": {"r2SCAN": -0.18}}]}}, "stable_charges_in_HSE06": [-1], "charge_transition_levels": [], "parts_alone": {"In_Ge": {"stable_charges_in_HSE06": [-1], "charge_transition_levels": []}, "Sn_Ge": {"stable_charges_in_HSE06": [0], "charge_transition_levels": []}}, "states": [{"method": "HSE06, with r²SCAN's change to the finer mesh in its energy", "charge": -1, "stable_for_fermi_levels_eV": [0.0, 0.75], "net_spin_μB": 0, "structure": "One In lies on a 4-fold site of Ge, with 3 Ge at 2.54 to 2.55 Å and 1 Sn at 2.68 Å. One Sn lies on a 4-fold site of Ge, with 3 Ge at 2.57 to 2.58 Å and 1 In at 2.68 Å. Those two atoms are 2.68 Å apart.", "energy_eV": {"HSE06": -3036.948}, "of_which_Kumagai_Oba_correction_eV": 0.032, "nearest_atoms": ["In 0.78 -0.77 0.77", "Sn -0.78 0.77 -0.77", "Ge 2.19 -2.19 -0.80", "Ge 2.19 0.80 2.19", "Ge -0.80 -2.19 2.19", "Ge -2.24 -0.74 -2.24", "Ge -2.24 2.24 0.75", "Ge 0.75 2.24 -2.24"]}], "search": {"charges_tried": [-3, -2, -1, 0, 1], "r2SCAN_relaxations_in_the_small_cell": 161, "r2SCAN_relaxations_in_the_main_cell": 5, "HSE06_relaxations": 1}, "host_crystal": {"lattice": "relaxed in r²SCAN", "primitive_cell_Å": ["0.0000 2.8377 -2.8377", "-2.8373 -2.8377 0.0000", "0.0000 2.8377 2.8377"], "atoms_Å": ["Ge -2.1280 0.7094 -2.1283", "Ge -0.7093 2.1283 2.1283"], "static_permittivity_in_r2SCAN_xx_yy_zz": [17.6, 17.6, 17.6], "supercells": {"small": {"atoms": 64, "nearest_image_Å": 11.3}, "main": {"atoms": 216, "nearest_image_Å": 17.0, "matrix": [[3, 6, 3], [3, 0, 3], [3, 0, -3]], "k_point": [0.23, -0.23, -0.25]}, "large": {"atoms": 440, "nearest_image_Å": 23.7}}}, "run_times": ["search of many r²SCAN relaxations, four at a time, in the small cell, 8 runs (64 atoms): 621 to 1,480 s each on 16 vCPUs (AMD EPYC).", "r²SCAN relaxation, in the main cell: 79 s on 32 vCPUs (AMD EPYC).", "r²SCAN relaxation, in the main cell, 8 runs: 6 to 12 s each on one H100.", "HSE06 band edges, in the primitive cell (2 atoms): 10 s on 32 vCPUs (AMD EPYC).", "r²SCAN band edges, in the primitive cell, 2 runs (2 atoms): 6 to 20 s each on 32 vCPUs (AMD EPYC).", "HSE06 relaxation, in the main cell, 2 runs: 16 to 19 s each on one H100.", "r²SCAN single point, in the main cell on 2×2×2 k-points: 239 s on 32 vCPUs (AMD EPYC).", "r²SCAN single point, in the main cell on 2×2×2 k-points, 5 runs: 11 s each on one H100.", "r²SCAN single point, in the main cell: 5 s on one H100.", "r²SCAN relaxation, in the large cell, 2 runs: 14 to 17 s each on one H100."]}